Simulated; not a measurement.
{"formula": "DyCuW2O8", "space_group": "P-1", "property": "orbital make-up of the electronic states", "method": {"name": "r²SCAN, with Löwdin's projections of the states", "program": "our DFT code", "known_error": "In our tests on 61 crystals, our DFT code and VASP agreed within 0.05 eV on a centre and 1 point on a share nine times in ten, but another choice of orbitals often changes a share by 10 to 60% of itself, and typically moves a centre by 0.1 eV, or by 0.3 for an early metal's d and 0.7 for a metal's p."}, "notes": ["Our DFT code projects the states on free atoms' orbitals, made orthogonal by Löwdin's method, and our own script averages over energy, so counts and shares are approximate.", "A shell's centre is the mean energy of the middle 80% of its filled states, over all its element's atoms, and its marks are the means around their 10% and 90% points. Its count includes its share of the bonds, so a formally empty shell has one too.", "What a shell has below the lowest energy that is counted, as in the 2s bands of N, O and F, is left out, so its count can be short.", "Energies are from the valence-band top, and states are counted down to −12 eV. A shell may have gaps between its marks, so its centre is a mean and needn't be a level. Weight in a distant band can pull a mark far out, and the centre too.", "The shares of the highest filled and the lowest empty state are means over any states that are degenerate with them. Those within 0.3 eV can differ, since a flatter band nearby can outweigh that state.", "The rest of the states lies in shells that aren't named, such as most elements' outer s, or in no orbital, as between the atoms. Most metals' empty p shells aren't projected on, so their neighbours' counts and shares take in part of that weight.", "The d shell of Dy is wide enough to take in part of the neighbours' states, so its weight in the filled states can be too high.", "These states are calculated without spin–orbit coupling, which would split W 5d.", "The remaining notes are on the crystal's structure and ground state.", "Dy is calculated as trivalent, with its 4f electrons held in the core, so their moment and levels are left out. Its PAW file is pslibrary's, regenerated with an added f projector that was set by agreement with VASP.", "r²SCAN binds monovalent Cu in oxides too weakly against divalent Cu and the metal, by about 0.1 eV for each Cu atom in our test against measurement. So it makes Cu₂O unstable against CuO and Cu, though the real one is stable.", "r²SCAN puts Cu's and Ag's filled d levels too high, so such a compound's gap is typically 0.8 to 1.5 eV too narrow, and can close.", "The ground state's values with spin–orbit coupling are our DFT code's without it, plus the changes that VASP finds in r²SCAN, since our DFT code can't add it with our PAW files that hold 4f electrons in the core."], "structure": {"cell": {"a": 5, "b": 6.012, "c": 6.029, "alpha": 109.62, "beta": 91.91, "gamma": 113.22}, "sites": [["Dy", "1a", 0, 0, 0], ["Cu", "1f", 0.5, 0, 0.5], ["W", "2i", 0.2436, 0.4797, 0.6715], ["O", "2i", 0.0061, 0.2544, 0.7868], ["O", "2i", 0.0327, 0.6936, 0.6687], ["O", "2i", 0.4563, 0.2954, 0.5238], ["O", "2i", 0.4907, 0.2661, 0.0711]], "relaxed_in": "r²SCAN", "starting_structure": "a calculated one from the Materials Project"}, "values": {"filled_shells": {"Dy 5d": {"electrons_per_atom": 1.1, "centre_eV": -5.52, "lower_mark_eV": -7.4, "upper_mark_eV": -3.6}, "Cu 3d": {"electrons_per_atom": 9.6, "centre_eV": -0.82, "lower_mark_eV": -2.7, "upper_mark_eV": -0.3}, "W 5d": {"electrons_per_atom": 3.1, "centre_eV": -6.46, "lower_mark_eV": -7.8, "upper_mark_eV": -4.1}, "O 2p": {"electrons_per_atom": 4.8, "centre_eV": -4.89, "lower_mark_eV": -7.4, "upper_mark_eV": -3.2}}, "shares_within_0.3_eV_of_the_valence_band_top_percent": {"Cu 3d": 69, "O 2p": 13, "W 5d": 5, "the rest": 13}, "shares_within_0.3_eV_of_the_conduction_band_bottom_percent": {"W 5d": 66, "O 2p": 20, "Dy 5d": 8, "Cu 3d": 1, "the rest": 5}, "shares_of_the_highest_filled_state_percent": {"Cu 3d": 65, "O 2p": 19, "W 5d": 2, "the rest": 13}, "shares_of_the_lowest_empty_state_percent": {"W 5d": 68, "O 2p": 17, "Dy 5d": 10, "the rest": 4}}, "ground_state": {"method": "r²SCAN", "program": "our DFT code", "energy_above_hull_meV_per_atom": 27, "magnetic_order_without_4f_moments": "none"}, "run_times": {"this_property": ["Our DFT code, r²SCAN single point with density of states (12 atoms, 150 k-points, 1,320-point k-mesh for the density of states): 41 s on 16 vCPUs (AMD EPYC)."]}}